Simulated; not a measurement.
{"formula": "CaLa4Zn", "space_group": "P4/mmm", "property": "Bader charges", "method": {"name": "r²SCAN, with Bader's analysis of the density", "program": "our DFT code", "known_error": "In our tests on over 100 crystals, our DFT code's and VASP's mean charges of an element differed by 0.01 e in the median, and by about 0.3 e at most, in perchlorates, where our DFT code's match a calculation with all the electrons."}, "notes": ["Sites are numbered by element in the order of the structure's list, and are given only where an element's atoms differ by 0.05 e or more.", "A Bader charge is not an oxidation state: in a salt it's usually smaller, and in an alloy it also counts how the atoms share the space.", "Our own script averages the atoms' charges, and gives any maximum of the density on a bond between two like atoms of a non-metal or metalloid to those atoms.", "The remaining notes are on the crystal's structure and ground state.", "r²SCAN can give a metal moments that are too large, or that the real one lacks, and can choose the wrong order."], "caution": "Some of these results are doubtful; see the notes after them.", "structure": {"cell": {"a": 3.807, "c": 14.657}, "sites": [["Ca", "1a", 0, 0, 0], ["La", "2g", 0, 0, 0.3759], ["La", "2h", 0.5, 0.5, 0.1982], ["Zn", "1d", 0.5, 0.5, 0.5]], "relaxed_in": "r²SCAN", "starting_structure": "a calculated one from the Alexandria database"}, "values": {"mean_charges_e": null}, "ground_state": {"method": "r²SCAN", "program": "our DFT code", "energy_above_hull_meV_per_atom": 29, "magnetic_order": "antiferromagnetic"}, "notes_on_the_results": {"notes": ["A run for this analysis departs from the ground state's: a moment differs by 0.19 μB. So one of the two isn't converged, or they are in different states. For that reason its figures, which follow, don't count as the crystal's values.", "Bader charges, in e, as each element's mean: Ca +0.86, La +0.10 and Zn −1.25.", "Where an element's atoms differ, their charges by site are: La1 +0.61 and La2 −0.42.", "The atoms' regions have mean volumes, in Å³, of: Ca 24.7, La 39.7 and Zn 28.9.", "The remaining notes are on the crystal's structure and ground state.", "In its magnetic order, a distortion strains the crystal by up to 0.4%, which is averaged out in the structure that is given."]}, "run_times": {"this_property": ["Our DFT code, r²SCAN single point with Bader charges (12 atoms, 256 k-points, spin-polarised): 9.6 min on 16 vCPUs (AMD EPYC)."]}}